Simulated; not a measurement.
{"material": "amorphous Sn₇₉Zn₂₁ oxide", "nominal_atomic_percent": {"O": 64.16, "Sn": 28.32, "Zn": 7.53}, "how_its_cells_were_made": "The learned potential PET-MAD-S 1.6 cooled 6 melts of about 99 atoms (starting temperature 3200 to 3800 K) at 71 to 84 K/ps, with its pressure corrected to DFT's, to 45% of their starting temperature, and then to 300 K in a few ps. VASP, in r²SCAN+rVV10 without spin, then relaxed each glass's atoms and volume at 0 K. Springs kept the hot anions from pairing. So fast a quench leaves more disorder than a real glass has, and the composition may really crystallise or unmix.", "cell": "Number 5 of 6. One cell's values scatter about the glass's.", "atoms_in_the_cell": {"O": 63, "Sn": 28, "Zn": 7}, "structure": {"method": "A learned potential's quench, last relaxed in r²SCAN+rVV10 by our DFT code.", "cubic_cell_side_angstrom": 10.729, "positions_angstrom": {"O": [[4.17, 1.17, 0.93], [10.67, 9.16, 4.85], [6.89, 5.03, 4.9], [3.1, 9.4, 2.09], [7.88, 7.82, 4.16], [5.06, 3.73, 6.16], [3.94, 0.32, 8.32], [7.65, 2.38, 4.07], [4.78, 4.27, 2.88], [8.51, 4.8, 2.7], [2.11, 5.26, 2.69], [5.14, 7.43, 3.65], [5.35, 2.91, 9.21], [2.42, 10.49, 4.28], [5.46, 10.07, 3.41], [0.06, 3.86, 2.3], [0.82, 6.21, 6.48], [9.55, 9.86, 10.65], [8.66, 4.83, 9.67], [3.62, 3.77, 0.52], [10.72, 3.75, 7.86], [6.6, 9.63, 7.75], [4.42, 8.6, 9.75], [3.42, 1.79, 5.95], [1.34, 2.23, 10.7], [3.81, 6.84, 0.88], [2.43, 7.5, 4.23], [9.47, 6.84, 0.83], [2.53, 5.41, 8.72], [8.08, 10.31, 5.47], [6.55, 9.42, 0.73], [2.56, 2.24, 2.99], [7.78, 7.62, 9.35], [7.7, 1.1, 9.49], [1.19, 7.74, 1.7], [9.41, 1.54, 1.23], [1.32, 7.91, 9.76], [1.13, 4.91, 0.23], [10.16, 1.74, 4.14], [8.89, 2.03, 6.76], [6.39, 1.59, 6.74], [6.79, 1.59, 1.65], [1.68, 9.2, 7.27], [1.56, 3.68, 5.17], [9.4, 4.29, 5.63], [0.22, 10.31, 2.49], [6.65, 4.11, 0.64], [1.92, 10.36, 10.56], [7.4, 4.45, 7.47], [3.59, 7.38, 7.21], [10.38, 6.75, 8.56], [5.59, 5.93, 9.48], [8.08, 10.17, 2.64], [5.91, 7.56, 6.44], [0.74, 0.9, 6.6], [4.27, 9.79, 6.03], [3.61, 5.36, 4.83], [8.76, 6.75, 6.35], [9.11, 9.45, 7.73], [4.94, 1.9, 3.57], [2.75, 2.55, 8.55], [10.55, 6.31, 3.76], [6.61, 6.92, 1.49]], "Sn": [[7.33, 3.24, 5.84], [7.71, 8.46, 6.34], [4.0, 6.11, 2.77], [0.24, 5.95, 1.77], [1.73, 7.17, 7.94], [7.9, 0.48, 7.63], [6.63, 8.57, 2.72], [6.78, 4.25, 9.38], [3.03, 1.14, 9.99], [9.09, 2.85, 2.7], [9.54, 10.53, 3.96], [1.39, 8.96, 3.34], [9.66, 8.03, 9.9], [3.69, 3.27, 4.54], [6.14, 7.68, 10.42], [5.29, 2.9, 1.46], [1.54, 5.7, 4.77], [4.62, 2.23, 7.51], [10.69, 2.65, 5.97], [1.88, 3.43, 1.57], [9.3, 5.28, 7.71], [8.62, 5.92, 4.44], [7.89, 0.27, 0.56], [2.53, 0.04, 6.28], [1.39, 3.87, 9.24], [4.74, 8.95, 7.76], [3.77, 0.39, 2.87], [2.65, 8.49, 0.36]], "Zn": [[10.66, 9.71, 6.76], [5.41, 5.73, 5.98], [0.23, 0.33, 0.69], [6.65, 0.82, 3.64], [3.85, 5.41, 10.16], [7.97, 5.55, 0.98], [4.1, 8.09, 5.15]]}}, "density": {"method": "The volume that VASP's r²SCAN+rVV10 gave after the learned potential's quench.", "known_error": "It was 4% from the measured density (root mean square) in 45 oxide glasses and dense films.", "g_per_cm3": 6.44}, "thermal_conductivity": {"method": "Calculated by the harmonic theory of Allen and Feldman, in r²SCAN+rVV10 without spin, by our plane-wave PAW DFT code. That relaxed the cell's atoms again at its volume, to 0.003 eV/Å, and found its force constants by perturbation theory, at 500 eV and Γ. They were interpolated to 4×4×4 wavevectors, with the long-ranged forces of the Born charges. A mode's diffusivity sums its couplings to the others by the heat flux, and we gave that sum's delta function a Gaussian's standard deviation of 1.1 meV, which is four spacings of the lower half of the modes. The modes have Bose–Einstein statistics, and the structure is frozen at every temperature. Anharmonicity, the long free paths of sound waves, any electrons' heat and a film's interfaces are left out.", "known_error": "It usually reads low, and it failed its check on films. For about 55 bulk oxide glasses at room temperature, it gave a median 0.8 of the measured value, and 0.65 to 1.1 for eight in ten. About a quarter of those were measured as diffusivities, which we multiplied by our own heat capacities. For 19 oxide and nitride films the median was 0.8 too, but that range was 0.5 to 1.6, and it predicted the changes between one laboratory's films no better than assuming none. In–Zn and In–Ga–Zn oxides read 0.45 to 0.75, and no oxide of Hf or Zr could be checked. Other temperatures are nearly unchecked, and the cold values can be much lower still, as Si₃N₄'s was at 100 K.", "cautions": ["Some of these results are doubtful; see the notes after them."], "at_300_k_w_per_m_k": 0.826, "along_x_y_and_z_at_300_k_w_per_m_k": [0.799, 0.877, 0.803], "by_temperature_w_per_m_k": {"100 K": 0.448, "150 K": 0.598, "200 K": 0.702, "250 K": 0.775, "300 K": 0.826, "400 K": 0.89, "500 K": 0.925, "600 K": 0.946}, "notes_on_the_results": {"cautions": ["In this cell, some interpolated modes away from Γ are imaginary, and are left out."]}}, "dielectric_response": {"method": "Perturbation theory in r²SCAN+rVV10 by our DFT code, on a shifted 2×2×2 mesh, with the ions' part from the harmonic modes at Γ. One soft mode can dominate that part in a cell.", "known_error": "These weren't themselves checked against measurements. In 356 oxide cells both constants were a median 2% above those of a method in VASP, whose static constant erred by about 25% against measured oxides. That one was 1.6 to 1.8 times too high for five of nine films with much La or Zr, and only 0.4 to 0.6 of the four highest measured constants, those of Nb₂O₅, SrTa₂O₆, LaLuO₃ and a bismuth borate.", "electronic_dielectric_constant": 4.32, "static_dielectric_constant": 18.7, "mean_born_charges_e": {"O": -2.08, "Sn": 4.12, "Zn": 2.22}}, "run_times": ["r²SCAN+rVV10 relaxation, perturbation theory with a field and Allen–Feldman sums in our DFT code (98 atoms): 569 s on 16 vCPUs (AMD EPYC)."]}